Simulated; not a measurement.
{"formula": "TiMoBi", "space_group": "Cmcm", "property": "plasma frequency and Fermi velocity", "method": {"name": "r²SCAN+rVV10", "program": "The DFT code and BoltzTraP2 26.3.1", "known_error": "In our tests on 28 metals, its plasma frequencies missed the measured ones by 13% in the median and were mostly too high, most of all in the magnets Fe and FeSn, at 1.7 and 2.6 times the measured."}, "notes": ["BoltzTraP2 interpolated the bands from 3302 irreducible k-points. The sums over the Fermi surface are at 300 K, without spin–orbit coupling. The plasma frequency is Drude's, unscreened. All electrons are taken to have one mean free path λ, which isn't calculated. Correlations that make electrons heavier are left out.", "These are the figures of the magnetic order that is given, and can change much with that order."], "caution": "The crystal's structure or ground state is in some doubt; see the notes after the results.", "values": {"plasma_frequency_eV": 3.42, "rms_fermi_velocity_1e5_m_per_s": 3.15, "resistivity_times_mean_free_path_1e-16_ohm_m2": 15.3, "lowest_plasma_frequency_eV": 0.89, "highest_plasma_frequency_eV": 4.16, "resistivity_times_mean_free_path_along_best_axis_1e-16_ohm_m2": 10.4, "resistivity_times_mean_free_path_along_worst_axis_1e-16_ohm_m2": 186, "spin_polarisation_of_current_percent": -18}, "structure": {"cell": {"a": 3.301, "b": 23.21, "c": 3.31}, "sites": [["Ti", "4c", 0, 0.1571, 0.25], ["Mo", "4c", 0, 0.2825, 0.25], ["Bi", "4c", 0, 0.4236, 0.25]], "relaxed_in": "r²SCAN+rVV10", "starting_structure": "a calculated one from the Alexandria database"}, "ground_state": {"method": "r²SCAN+rVV10", "program": "dft", "energy_above_hull_meV_per_atom": 80, "magnetic_order": "ferromagnetic"}, "notes_on_the_results": {"notes": ["The plasma frequency is 4.16 eV along c, 4.11 along a and 0.89 along b, with a root mean square of 3.42.", "The resistivity times λ is 10.4 × 10⁻¹⁶ Ω m² along c, 10.6 along a and 186 along b, with a harmonic mean of 15.3.", "The mean plasma frequency is 2.18 eV for the majority spin and 2.63 eV for the minority spin, which add in squares. In these sums the two spins have 0.48 and 0.47 states per eV and atom, with root-mean-square velocities of 2.82 and 3.45 × 10⁵ m/s. With one relaxation time, the current's spin polarisation is 18%, in favour of the minority spin.", "The remaining notes are on the crystal's structure and ground state.", "The crystal's relaxation began in space group I4/mmm with 6 atoms in the primitive cell, and didn't keep that symmetry.", "DFT often gives a metal weak moments that the real one lacks, so this one's may not be real."]}, "run_times": {"this_property": ["r²SCAN+rVV10 single point with band energies, 10 runs (6 atoms, 720 k-points, spin-polarised): from 21 s (bands at 320 k-points) to 41 s (bands at 1,100 k-points) on 16 vCPUs (AMD EPYC), summing to 4.6 min.", "BoltzTraP2, band interpolation and Boltzmann transport, 3 runs (6 atoms, 13 bands): from 10 s (176 irreducible k-points) to 19 s (1,319 irreducible k-points) on 4 vCPUs (AMD EPYC), summing to 41 s.", "BoltzTraP2, band interpolation and Boltzmann transport (6 atoms, 13 bands, 3,302 irreducible k-points): 1.9 min on 32 vCPUs (AMD EPYC).", "Together these used 2.3 vCPU-hours."]}}